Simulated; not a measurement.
{"formula": "AuSn4", "space_group": "I4_1/a", "property": "surface energy and work function", "of": {"face": "(1 0 3)", "termination": "AuSn, with Sn at 0.13 Å beneath it as cut"}, "method": {"name": "r²SCAN on a slab", "program": "dft", "known_error": "In our r²SCAN tests, work functions were 0.2 eV too low on average and up to 0.7 (37 faces of 16 crystals), and five elements' mean surface energies within 21% of measurement; compounds' are untested."}, "notes": ["The surface stress is rough: in our test on one face of a metal, it went from 0.8 to 1.9 N/m with the mesh and the thickness.", "The cut breaks 24.8 Sn–Sn (3.07 to 3.68 Å) and 8.3 Au–Sn (2.90 to 2.95 Å) bonds per nm², for the two new faces together.", "The slab is bare and stoichiometric. A learned potential (PET-OMat) chose its cut and starting positions, from which r²SCAN relaxed it, with its middle held. A reconstruction may have been missed, and no other thickness was tried.", "The values leave out spin–orbit coupling.", "The remaining notes are on the crystal's structure and ground state.", "r²SCAN puts grey tin, the reference for Sn, about 0.1 eV per atom too far below white tin, the metal (against the real difference in Mehl et al., arXiv:2010.07168). So a metal's formation energy can be about 0.1 eV too high for each Sn atom, as our fit to measured intermetallics also finds, with a wide scatter. That changes its energy above the hull only where elemental Sn is a competing phase."], "caution": "Some of these results are doubtful; see the notes after them.", "structure": {"origin_choice": 2, "cell": {"a": 6.309, "c": 13.118}, "sites": [["Au", "4a", 0, 0.25, 0.125], ["Sn", "16f", 0.186, 0.0258, 0.7171]], "relaxed_in": "r²SCAN", "starting_structure": "a calculated one from the Alexandria database", "slab": {"atoms": 30, "thickness_A": 10.8, "surface_cell": {"a": 6.31, "b": 11.94, "gamma": 105.3}}}, "values": {"surface_energy_J_per_m2": 0.42, "work_function_eV": 4.28, "tensile_surface_stress_averaged_over_directions_N_per_m": 0.7, "outer_atoms_move_out_from_slab_middle_A": {"Au": -0.68, "Sn": -0.29}}, "ground_state": {"method": "r²SCAN", "program": "dft", "energy_above_hull_meV_per_atom": 135, "magnetic_order": "none"}, "notes_on_the_results": {"notes": ["Another cut of this face, which the learned potential puts about as low or lower, wasn't calculated to the end or failed a check.", "The remaining notes are on the crystal's structure and ground state.", "Another structure of this formula, one from the Materials Project in space group Ccce, lies 48 meV per atom below the crystal."]}, "run_times": {"this_property": ["The learned potential PET-OMat, first guess at the structure, which DFT may not use (10 atoms): 7 s on 4 vCPUs (Intel Xeon).", "The learned potential PET-OMat, screening and relaxations of candidate slabs, 4 runs (at most 112 atoms): from 42 s (1 face) to 6.8 min (13 faces) on 16 vCPUs (AMD EPYC), summing to 9.6 min.", "r²SCAN relaxation in a fixed cell, 7 runs (cell with vacuum): from 64 s (20 atoms, 36 k-points, 9 steps) to 7.4 min (60 atoms, 20 k-points, 8 steps) on 16 vCPUs (AMD EPYC), summing to 18 min.", "r²SCAN single point, 12 runs: from 28 s (10 atoms, 756 k-points) to 2.4 min (60 atoms, 35 k-points, cell with vacuum) on 16 vCPUs (AMD EPYC), summing to 13 min.", "Together these used 11 vCPU-hours.", "These runs were for 7 cuts of its faces together."]}}